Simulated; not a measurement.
{"compound": "Mn2(C8H20O4Sb)4", "formula": "C32H80Mn2O16Sb4", "g_per_mol": 1317.9, "ligands_with_charges_guessed_from_their_bond_lengths": {"C8H20O4Sb": "bound 2 by 2 O, 2 by 3 O to 2 metal atoms"}, "crystal": "The start is a measured structure (at 178 K, Bemm et al., 1995, doi:10.1107/S0108270195000783; COD 2003617). As it's used here, it's in P-1 and is made of molecules, with 1 C32H80Mn2O16Sb4 in a primitive cell.", "method": "Plane-wave PAW DFT in VASP 6.6.1, at 520 eV, without spin–orbit coupling. rev-vdW-DF2 relaxed the crystal, with its cell and in its starting symmetry unless a mode at Γ proved clearly unstable, and the free molecule. r²SCAN-D4, r²SCAN+rVV10 and, in all but the dearest crystals, PBE0-D4 are single points on those structures. The compound is taken to stay this crystal and to evaporate whole: melting, other crystal forms, the loss of a ligand and decomposition weren't calculated, so a value doesn't show that it can be sublimed. Each molecule is in a cube that keeps it over 9 Å from its images, with a dipole correction. The crystal's k-mesh is 2×2×2 for its energies, in a primitive cell of 9.1×12.3×12.7 Å, and repeats over at least 10.5 Å for its relaxation. PBE0's exact exchange is cut off at 7 Å in both phases. No other size of molecule was tried in the vapour. Its vibrations weren't calculated, so it has no vapour pressure, and the crystal's stability is untested.", "known_errors": ["In a check against measurements, rev-vdW-DF2 met our marks for enthalpies and temperatures, but missed our mark for changes between like compounds. They're mostly halides, carbonyls, cyclopentadienyls and β-diketonates, with no amide or alkoxide. Some vibrations, single points and gases' shapes were redone after its first scores.", "On 69 measured crystals the enthalpy's mean error was 13% in rev-vdW-DF2, 13% in r²SCAN-D4, 19% in r²SCAN+rVV10 and 11% in PBE0-D4, with biases of +8%, +3%, +17% and +3%. Part of that is the measurements', as two of one compound differ by 13% on average, in the 39 that have several. In rev-vdW-DF2 the change between 92 like pairs was off by 14 kJ/mol (81% of its mean size), with the right sign in 40 of the 53 changes of 10 kJ/mol or more.", "On 29, the kelvins at which a measured pressure is reached were off by 8%, 12%, 8% and 12%, in that order of methods, and the pressures by a mean 1.0, 1.6, 1.0 and 1.7 powers of ten. For the 16 metal-organics, hypothetical packings included, log10 of the calculated pressure over the measured one averaged +1.2, +1.9, +0.1 and +2.4, and 9 M(acac)3's entropies of sublimation were 12 to 20% too high, which r²SCAN+rVV10's high enthalpies offset.", "Hypothetical packings were off by 24% in 25 enthalpies and 15% in 6 temperatures, in rev-vdW-DF2. The worst temperature, ZrBr4's, was off by -44%.", "A second DFT program, our DFT code, repeated 44 early crystals' static energies on the same structures. It differed by a mean 1.5% in r²SCAN+rVV10, but was always lower in rev-vdW-DF2: by 4 to 7% for compounds with carbon, and by up to 18% for halides.", "In small crystals, 680 eV (six tested) or finer grids (five) moved the static energies by 0.6% at most. Another 3 Å on the least vacuum and the mesh's least repeat (eleven) moved them by up to 0.3%, or 2% in SbI3. A larger cell for the vibrations moved six crystals' entropies by up to 1.6%, and their lowest optical modes by up to 7%, but in 39 whose first cell had forces of over 0.04 eV/Å it moved the entropy by up to 6%, and in 17 of those a low mode by 10 to 58%. ", "For a random 30 early molecules of over 35 atoms, a longer search of the gas's shapes, from another seed, gained at most 0.6 kJ/mol (0.3% of the static energy). "], "spin": {"net_unpaired_electrons": "0 (opposed spins)", "about": "The lowest that a first search found in r²SCAN, for the molecule in its starting shape. It's held in both phases, with the crystal's molecules parallel. The others may differ in a metal's own spin, and so needn't be a ladder of couplings. A second search started with some metals' moments reversed or lowered, and the others are the lowest from both. The monomer's spin was chosen separately.", "others_in_kJ_per_mol_above_it": {"10": 0, "8": 171, "2 (partly opposed)": 172, "6": 209, "4 (partly opposed)": 210, "0": 702}}, "sublimation": [{"change": "Mn2(C8H20O4Sb)4, crystal → Mn2(C8H20O4Sb)4, gas", "static_energy_kJ_per_mol": {"rev-vdW-DF2": 260.4, "r²SCAN-D4": 232.4, "r²SCAN+rVV10": 273.1, "PBE0-D4": 220.2, "range": "52.9 kJ/mol, 21% of their mean size"}, "enthalpy_at_298_K_kJ_per_mol_guessed_as_2RT_less": {"rev-vdW-DF2": 255.4, "r²SCAN-D4": 227.5, "r²SCAN+rVV10": 268.2, "PBE0-D4": 215.2, "range": "53.0 kJ/mol, 22% of their mean size"}}, {"change": "1/2 Mn2(C8H20O4Sb)4, crystal → MnC16H40O8Sb2 (the monomer), gas", "static_energy_kJ_per_mol": {"rev-vdW-DF2": 198.8, "r²SCAN-D4": 192.6, "r²SCAN+rVV10": 216.4, "PBE0-D4": 190.7, "range": "25.7 kJ/mol, 13% of their mean size"}, "enthalpy_at_298_K_kJ_per_mol_guessed_as_2RT_less": {"rev-vdW-DF2": 193.8, "r²SCAN-D4": 187.7, "r²SCAN+rVV10": 211.4, "PBE0-D4": 185.7, "range": "25.7 kJ/mol, 13% of their mean size"}}], "parts_of_the_first_static_energy_kJ_per_mol": {"parting_the_rigid_molecules_in_rev-vdW-DF2": 266.6, "their_relaxing_in_the_gas_in_rev-vdW-DF2": -6.3, "the_D4_term_of_r²SCAN-D4": 157.6, "the_D4_term_of_PBE0-D4": 250.6}, "in_rev-vdW-DF2": {"mean_bonds_Å": {"measured": {"Mn–O": 2.192}, "relaxed_crystal": {"Mn–O": 2.184}, "gas": {"Mn–O": 2.189}}, "crystal": {"density_g_per_cm3": 1.773, "short_contacts_between_molecules_Å": {"Sb···H": 3.18, "O···H": 2.28, "H···H": 2.18}, "space_group": "P-1", "hall_symbol": "-P 1", "cell_Å_and_degrees": [9.087, 12.276, 12.675, 62.916, 78.911, 87.26], "fractional_sites": "Sb 0.9374 0.2911 0.1937; Sb 0.1914 0.2046 0.7758; Mn 0.9694 0.0943 0.0661; O 0.9416 0.2447 0.3721; O 0.7149 0.2639 0.2443; O 0.4167 0.2385 0.7518; O 0.8832 0.2606 0.0456; O 0.0063 0.1178 0.2206; O 0.1804 0.1880 0.9444; O 0.7737 0.9755 0.1795; O 0.9659 0.0976 0.8887; C 0.0171 0.3843 0.4414; C 0.4705 0.3023 0.3237; C 0.5976 0.4057 0.6189; C 0.6807 0.3744 0.9461; C 0.1897 0.0126 0.3492; C 0.2755 0.3881 0.9108; C 0.6190 0.9768 0.3606; C 0.6931 0.0884 0.8990; C 0.0666 0.2939 0.3912; C 0.6307 0.2789 0.3441; C 0.5056 0.2977 0.6333; C 0.8479 0.3693 0.9482; C 0.0261 0.0222 0.3364; C 0.2871 0.2499 0.9729; C 0.6338 0.0139 0.2271; C 0.8432 0.1542 0.8271; H 0.1133 0.4196 0.4603; H 0.9336 0.3398 0.5259; H 0.9650 0.4629 0.3762; H 0.3979 0.3129 0.3985; H 0.4234 0.2255 0.3163; H 0.4674 0.3864 0.2393; H 0.6702 0.4493 0.5285; H 0.6696 0.3753 0.6870; H 0.5237 0.4748 0.6305; H 0.6567 0.4609 0.8711; H 0.6417 0.2980 0.9339; H 0.6169 0.3680 0.0321; H 0.2299 0.0955 0.3501; H 0.2616 0.0023 0.2740; H 0.2013 0.9322 0.4347; H 0.3496 0.4317 0.9416; H 0.1596 0.4135 0.9318; H 0.3101 0.4254 0.8121; H 0.5114 0.0063 0.3944; H 0.7103 0.0202 0.3760; H 0.6207 0.8766 0.4142; H 0.6023 0.1360 0.8508; H 0.6695 0.0860 0.9885; H 0.6917 0.9931 0.9133; H 0.1250 0.2180 0.4549; H 0.1515 0.3408 0.3062; H 0.6345 0.1956 0.4297; H 0.6786 0.3555 0.3522; H 0.5814 0.2310 0.6170; H 0.4346 0.3303 0.5632; H 0.8841 0.4506 0.9553; H 0.9142 0.3773 0.8613; H 0.9575 0.0393 0.4085; H 0.9818 0.9357 0.3444; H 0.4014 0.2241 0.9480; H 0.2594 0.2139 0.0720; H 0.6373 0.1146 0.1756; H 0.5395 0.9747 0.2101; H 0.8403 0.2509 0.8102; H 0.8654 0.1555 0.7375"}, "gas": {"Mn2(C8H20O4Sb)4": {"search": "The learned potential OrbMol-v2 relaxed 80 shaken starts, with any groups turned, and no other isomer tried. DFT relaxed the shape that it has in the crystal's start, and the potential's lowest. The first ended lower, by 4.1 kJ/mol.", "ligand_atoms_at_bonding_distance": "Mn has 6 O (×2)", "dipole_D": 0.0, "structure_Å": "Sb -2.293 3.884 2.566; Sb 2.293 -3.884 -2.566; Sb 2.656 1.420 0.469; Sb -2.656 -1.420 -0.469; Mn -0.826 1.303 0.790; Mn 0.826 -1.303 -0.790; O -3.780 3.678 3.978; O -3.740 4.128 1.218; O 3.780 -3.678 -3.978; O 3.740 -4.128 -1.218; O 3.868 1.213 2.095; O -3.868 -1.213 -2.095; O -1.154 3.355 0.722; O -2.067 1.804 2.527; O 1.154 -3.355 -0.722; O 2.067 -1.804 -2.527; O 1.112 1.569 1.788; O -2.569 0.609 -0.280; O 2.569 -0.609 0.280; O -1.112 -1.569 -1.788; O 0.739 0.972 -0.766; O -0.739 -0.972 0.766; C -4.303 5.036 5.914; C -5.671 5.211 0.311; C 4.303 -5.036 -5.914; C 5.671 -5.211 -0.311; C 5.593 2.491 3.213; C -5.593 -2.491 -3.213; C -1.187 5.008 -1.075; C -2.193 0.490 4.587; C 1.187 -5.008 1.075; C 2.193 -0.490 -4.587; C 1.653 3.530 3.178; C -4.894 1.274 0.148; C 4.894 -1.274 -0.148; C -1.653 -3.530 -3.178; C -0.521 1.625 -2.779; C 0.521 -1.625 2.779; C -3.444 3.918 5.337; C -5.055 4.594 1.556; C 3.444 -3.918 -5.337; C 5.055 -4.594 -1.556; C 5.230 1.626 2.015; C -5.230 -1.626 -2.015; C -0.470 4.463 0.154; C -2.897 0.930 3.313; C 0.470 -4.463 -0.154; C 2.897 -0.930 -3.313; C 1.297 2.054 3.141; C -3.668 1.447 -0.730; C 3.668 -1.447 0.730; C -1.297 -2.054 -3.141; C 0.755 1.772 -1.970; C -0.755 -1.772 1.970; H -4.085 5.188 6.983; H -5.369 4.787 5.805; H -4.116 5.981 5.380; H -6.697 5.553 0.519; H -5.709 4.479 -0.510; H -5.078 6.074 -0.029; H 4.085 -5.188 -6.983; H 5.369 -4.787 -5.805; H 4.116 -5.981 -5.380; H 6.697 -5.553 -0.519; H 5.709 -4.479 0.510; H 5.078 -6.074 0.029; H 6.661 2.759 3.190; H 5.390 1.947 4.148; H 5.003 3.420 3.221; H -6.661 -2.759 -3.190; H -5.390 -1.947 -4.148; H -5.003 -3.420 -3.221; H -0.656 5.888 -1.475; H -1.242 4.248 -1.868; H -2.214 5.299 -0.809; H -1.977 1.359 5.228; H -1.242 -0.018 4.368; H -2.832 -0.204 5.158; H 0.656 -5.888 1.475; H 1.242 -4.248 1.868; H 2.214 -5.299 0.809; H 1.977 -1.359 -5.228; H 1.242 0.018 -4.368; H 2.832 0.204 -5.158; H 1.741 3.871 4.222; H 0.883 4.137 2.680; H 2.621 3.711 2.685; H -5.710 1.921 -0.213; H -4.669 1.559 1.185; H -5.261 0.234 0.132; H 5.710 -1.921 0.213; H 4.669 -1.559 -1.185; H 5.261 -0.234 -0.132; H -1.741 -3.871 -4.222; H -0.883 -4.137 -2.680; H -2.621 -3.711 -2.685; H -0.454 2.245 -3.689; H -1.396 1.952 -2.200; H -0.687 0.581 -3.076; H 0.454 -2.245 3.689; H 1.396 -1.952 2.200; H 0.687 -0.581 3.076; H -3.599 2.988 5.923; H -2.367 4.183 5.454; H -5.670 3.749 1.918; H -5.020 5.331 2.378; H 3.599 -2.988 -5.923; H 2.367 -4.183 -5.454; H 5.670 -3.749 -1.918; H 5.020 -5.331 -2.378; H 5.881 0.729 1.990; H 5.431 2.189 1.075; H -5.881 -0.729 -1.990; H -5.431 -2.189 -1.075; H -0.381 5.276 0.910; H 0.572 4.170 -0.095; H -3.839 1.447 3.562; H -3.146 0.059 2.678; H 0.381 -5.276 -0.910; H -0.572 -4.170 0.095; H 3.146 -0.059 -2.678; H 3.839 -1.447 -3.562; H 2.075 1.455 3.637; H 0.332 1.879 3.647; H -3.303 2.483 -0.657; H -3.891 1.202 -1.781; H 3.303 -2.483 0.657; H 3.891 -1.202 1.781; H -2.075 -1.455 -3.637; H -0.332 -1.879 -3.647; H 0.900 2.836 -1.699; H 1.627 1.483 -2.587; H -0.900 -2.836 1.699; H -1.627 -1.483 2.587"}, "MnC16H40O8Sb2 (the monomer)": {"search": "The learned potential OrbMol-v2 relaxed 48 shaken starts, with its groups turned and its ligands swung about the metal. DFT relaxed the shape that it has in the crystal's start, and the potential's lowest. The second ended lower, by 6.2 kJ/mol. The potential then pulled loose donor atoms onto the metal, and searched again if that helped. DFT relaxed the result, which gained under 0.3 kJ/mol, if anything. A longer search with the potential, from another seed, then proposed a form. DFT relaxed that, which lowered it by 5.1 kJ/mol.", "net_unpaired_electrons": 5, "ligand_atoms_at_bonding_distance": "Mn has 6 O and 2 Sb", "dipole_D_in_r²SCAN": 1.44, "structure_Å": "Sb -1.543 2.352 -1.120; Sb 1.247 -2.319 1.285; Mn -0.658 -0.059 0.516; O -1.077 2.079 -3.102; O 0.336 1.700 -0.595; O 3.141 -1.962 0.562; O 1.116 -0.345 1.872; O -1.682 1.675 1.016; O -2.082 0.385 -1.105; O 0.569 -1.661 -0.522; O -0.929 -1.872 1.476; C -1.890 3.072 -5.154; C 2.091 3.178 -1.419; C 4.974 -3.459 0.047; C 2.907 0.374 3.364; C -1.238 2.013 3.375; C -2.813 -1.776 -1.844; C 1.208 -3.138 -2.355; C -2.998 -1.628 2.697; C -1.004 3.235 -3.928; C 1.476 1.790 -1.468; C 4.221 -2.694 1.126; C 2.262 0.521 1.997; C -1.222 2.621 1.981; C -2.294 -0.420 -2.286; C 1.309 -1.747 -1.754; C -1.520 -1.977 2.773; H -1.800 3.945 -5.822; H -2.945 2.965 -4.858; H -1.599 2.172 -5.715; H 3.001 3.221 -2.039; H 2.360 3.450 -0.387; H 1.385 3.934 -1.802; H 4.316 -4.200 -0.433; H 5.333 -2.766 -0.729; H 5.843 -3.987 0.472; H 3.745 1.082 3.474; H 2.178 0.570 4.165; H 3.305 -0.645 3.500; H -0.562 1.144 3.424; H -0.908 2.751 4.124; H -2.254 1.680 3.640; H -2.977 -2.420 -2.723; H -3.768 -1.671 -1.306; H -2.091 -2.271 -1.176; H 0.156 -3.426 -2.505; H 1.682 -3.881 -1.693; H 1.724 -3.176 -3.328; H -3.469 -1.711 3.690; H -3.133 -0.596 2.335; H -3.517 -2.307 2.004; H -1.306 4.154 -3.373; H 0.048 3.393 -4.239; H 2.197 1.033 -1.111; H 1.183 1.528 -2.499; H 3.868 -3.407 1.907; H 4.907 -1.989 1.638; H 2.989 0.300 1.197; H 1.885 1.548 1.847; H -0.194 2.960 1.733; H -1.876 3.516 1.954; H -3.015 0.090 -2.946; H -1.351 -0.515 -2.850; H 0.858 -0.999 -2.431; H 2.362 -1.472 -1.583; H -1.008 -1.302 3.490; H -1.393 -3.012 3.148"}}}, "run_times": ["r²SCAN single point on a molecule, to choose its spin, in VASP, 12 runs (67 to 134 atoms): 140 to 3,061 s each on 32 vCPUs (AMD EPYC, Intel Xeon).", "rev-vdW-DF2 relaxation of a crystal and its cell in VASP (134 atoms): 2,046 s on 16 vCPUs (Intel Xeon).", "single points on a crystal, up to r²SCAN+rVV10, in VASP (134 atoms): 1,407 s on 16 vCPUs (AMD EPYC).", "single points on a crystal, up to PBE0, in VASP (134 atoms): 21,824 s on 32 vCPUs (AMD EPYC).", "rev-vdW-DF2 single point on a molecule in its crystal's shape, in VASP (134 atoms): 911 s on 32 vCPUs (AMD EPYC).", "a search of a molecule's shapes, with the learned potential OrbMol-v2, 4 runs (67 to 134 atoms): 175 to 1,665 s each on 8 vCPUs (AMD EPYC, Intel Xeon).", "rev-vdW-DF2 relaxation of a molecule in VASP, 6 runs (67 to 134 atoms): 898 to 11,558 s each on 32 vCPUs (AMD EPYC, Intel Xeon).", "single points on a molecule, up to r²SCAN+rVV10, in VASP, 2 runs (67 to 134 atoms): 4,274 to 5,808 s each on 32 vCPUs (AMD EPYC).", "single points on a molecule, up to PBE0, in VASP, 2 runs (67 to 134 atoms): 4,124 to 6,176 s each on 32 vCPUs (AMD EPYC, Intel Xeon)."]}